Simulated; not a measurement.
{"formula": "Ti4InAlC2", "space_group": "P-6m2", "property": "electric field gradients and quadrupole couplings", "method": {"name": "r²SCAN", "program": "dft", "known_error": "In our tests on 74 crystals, 83 quadrupole couplings of various elements lay typically 10% from the measured ones, and within 25% four times in five, though small ones can be far off."}, "notes": ["The gradients are for atoms at rest. Vzz is the tensor's principal value of largest size. A coupling is the size of eQVzz/h, for the isotope's tabulated quadrupole moment Q (Stone, IAEA, INDC(NDS)-0833, 2021). A site's number counts its element's sites in the structure's order.", "Spin–orbit coupling is left out, which can move the gradients at and beside In. In our tests it moved some heavy elements' by next to nothing, and Bi's in Bi₂Se₃ by over half."], "caution": "Some of these results are doubtful; see the notes after them.", "values": {"sites": {"Ti1": {"Vzz_1e21_V_per_m2": 2.2, "asymmetry": 0.0, "isotope": "49Ti", "quadrupole_coupling_size_MHz": 13.1, "highest_NQR_line_MHz": 2.81}, "Ti2": {"Vzz_1e21_V_per_m2": 3.05, "asymmetry": 0.0, "isotope": "49Ti", "quadrupole_coupling_size_MHz": 18.2, "highest_NQR_line_MHz": 3.9}, "In": {"Vzz_1e21_V_per_m2": -23.5, "asymmetry": 0.0, "isotope": "115In", "quadrupole_coupling_size_MHz": 439, "highest_NQR_line_MHz": 73.2}, "Al": {"Vzz_1e21_V_per_m2": -4.65, "asymmetry": 0.0, "Vzz_axis": "along c", "isotope": "27Al", "quadrupole_coupling_size_MHz": 16.5, "highest_NQR_line_MHz": 4.95}, "C": {"Vzz_1e21_V_per_m2": 0.27, "asymmetry": 0.0}}}, "structure": {"cell": {"a": 3.095, "c": 13.923}, "sites": [["Ti", "2g", 0, 0, 0.337], ["Ti", "2h", "1/3", "2/3", 0.175], ["In", "1a", 0, 0, 0], ["Al", "1d", "1/3", "2/3", 0.5], ["C", "2i", "2/3", "1/3", 0.2547]], "relaxed_in": "r²SCAN", "starting_structure": "a calculated one, made by putting other elements into a structure from the Materials Project or the Crystallography Open Database and relaxing it with the learned potential PET-OMat"}, "ground_state": {"method": "r²SCAN", "program": "dft", "energy_above_hull_meV_per_atom": 4, "magnetic_order": "none"}, "notes_on_the_results": {"notes": ["By Löwdin's projections, Al's p orbital along the axis of Vzz holds 1.06 electrons, and the two across it 0.68 each on average. These counts move charge from anions to cations, so they compare only between sites with like neighbours, and to about 0.03 electron. In our tests such counts followed large changes of a gradient, but not always those of about 10%.", "At Ti1, Ti2, In and C, a coarser mesh of k-points may change the gradient by up to a quarter, or by 0.04 × 10²¹ V/m² where it is small."]}, "run_times": {"this_property": ["r²SCAN single point with electric field gradients (8 atoms, 4,056 k-points): 10 s on 16 vCPUs (AMD EPYC).", "r²SCAN single point with electric field gradients (8 atoms, 2,205 k-points): 23 s on 4 vCPUs (AMD EPYC).", "r²SCAN single point (8 atoms, 1,024 k-points): 20 s on 4 vCPUs (AMD EPYC).", "Together these used 5.5 vCPU-minutes."]}}